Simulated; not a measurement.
{"formula": "Bi2RuO6", "space_group": "C2/m", "property": "relaxed structure and formation energy", "method": {"name": "r²SCAN", "program": "dft", "known_error": "On oxides and halides in our tests, it missed measured formation enthalpies by 0.07 eV per atom and volumes by 1% on average. Its competing phases and elements may have used any of our builds. Put on one zero, their energies agreed within 0.13 meV per atom in nine of ten, but about one magnetic run in fifty ended in another state."}, "notes": ["A learned potential took the relaxation's first steps, and DFT finished it. No distortion of lower symmetry was looked for, except any that an order of spins or orbitals brings, so the crystal may be unstable against one.", "The values with spin–orbit coupling rest on a further run, with no atom moved and the spins started along c. All the others leave it out. In our tests on four compounds of Pb, formation energies lay 0.12 eV per atom below measured enthalpies on average without the coupling, and 0.03 below with it.", "The hull is built from a list of measured and predicted phases of these elements, in the same method. Most of those were relaxed by a learned potential and then loosely by DFT, which in a few left the potential's cell as it was.", "In our tests the cohesive energies of 22 transition metals missed by 0.4 eV per atom on average, and a compound carries its elements' errors in proportion.", "Without spin–orbit coupling, which lowers free atoms of Tl, Pb, Bi and Po, the cohesive energy is too high.", "A label such as Bi1 counts that element's sites, in the structure's order.", "The formation energy is relative to rhombohedral Bi, hcp Ru and O₂ molecules.", "Our list of phases has no other structure of this formula, so none was compared.", "Its gap is called direct or indirect in the zone of the magnetic cell, which is twice as large as the crystal's primitive cell and folds its bands.", "The magnetic orders were compared without spin–orbit coupling, which is strong on Ru, and can change which is lowest.", "r²SCAN can choose the wrong magnetic order, or give one to a crystal that really has none."], "caution": "Some of these results are doubtful; see the notes after them.", "structure": {"cell": {"a": 15.847, "b": 3.809, "c": 8.065, "beta": 102.05}, "sites": [["Bi", "4i", 0.1628, 0, 0.0709], ["Bi", "4i", 0.1771, 0, 0.6066], ["Ru", "4i", 0.4977, 0, 0.2951], ["O", "4i", 0.0045, 0, 0.7016], ["O", "4i", 0.2312, 0, 0.3635], ["O", "4i", 0.2549, 0, 0.8827], ["O", "4i", 0.3887, 0, 0.1691], ["O", "4i", 0.4258, 0, 0.8362], ["O", "4i", 0.4222, 0, 0.4892]], "relaxed_in": "r²SCAN", "before_relaxation": {"source": "a guess, made by putting other elements into another crystal's structure, and relaxing or resizing it with learned potentials", "space_group": "C2/m", "cell": {"a": 16.064, "b": 3.729, "c": 8.091, "beta": 101.76}, "sites": [["Bi", "4i", 0.1613, 0, 0.0736], ["Bi", "4i", 0.1785, 0, 0.6065], ["Ru", "4i", 0.4982, 0, 0.2978], ["O", "4i", 0.0026, 0, 0.7006], ["O", "4i", 0.2333, 0, 0.3675], ["O", "4i", 0.2511, 0, 0.8794], ["O", "4i", 0.3982, 0, 0.1407], ["O", "4i", 0.4129, 0, 0.8094], ["O", "4i", 0.4227, 0, 0.4762]]}}, "values": {"formation_energy_eV_per_atom": -1.168, "energy_above_hull_meV_per_atom": 0, "cohesive_energy_eV_per_atom": 4.27, "band_gap_eV": 0.4, "gap_is_direct": true, "least_direct_gap_eV": 0.4, "density_g_per_cm3": 8.58, "volume_Å3_per_atom": 13.22, "magnetic_order": "antiferromagnetic", "kind_of_order_is_decided_in_this_method": true, "net_moment_μB_per_formula_unit": 0.0, "formation_energy_with_spin_orbit_eV_per_atom": -1.058, "band_gap_with_spin_orbit_eV": 0.38, "dimensions_of_bonding": 3, "is_polar": false, "nearest_neighbours_Å": {"Ru–O": 1.77, "Bi–O": 2.29}, "neighbours": {"Bi1": "8 O at 2.29 to 2.72 Å", "Bi2": "9 O (6 at 2.30 to 2.49 and 3 at 2.96 to 2.99 Å) [1 more O at 3.39 Å]", "Ru": "6 O (5 at 1.77 to 1.93 and 1 at 2.16 Å) [RuO₆ octahedron, uneven bonds, angles 73 to 111°]", "O1": "2 Ru at 1.90 Å (177° apart) and 1 Bi at 2.99 Å", "O2": "4 Bi (1 at 2.30 and 3 at 2.38 Å)", "O3": "4 Bi (2 at 2.29 and 2 at 2.31 Å)", "O4": "1 Ru at 1.81 Å and 4 Bi (2 at 2.72 and 2 at 2.96 Å)", "O5": "1 Ru at 1.77 Å and 2 Bi at 2.57 Å", "O6": "2 Ru at 1.93 and 2.16 Å (107° apart) and 2 Bi at 2.49 Å"}, "shortest_distances_of_other_pairs_Å": {"Ru–Ru": 3.29, "Bi–Ru": 3.58, "Bi–Bi": 3.69}, "lowest_mixture_of_other_formulas": [{"formula": "Bi7Ru3O18", "space_group": "Cm", "share_of_atoms": 0.778, "formation_energy_eV_per_atom": -1.242, "structure_is_by_analogy": true}, {"formula": "BiRuO4", "space_group": "P2_1/c", "share_of_atoms": 0.167, "formation_energy_eV_per_atom": -1.193, "structure_is_from": "Alexandria"}, {"formula": "O2", "space_group": "C2/m", "share_of_atoms": 0.056, "formation_energy_eV_per_atom": -0.028, "structure_is_from": "the Materials Project"}], "energy_above_that_mixture_meV_per_atom": -1}, "notes_on_the_results": {"notes": ["Through its 8 O, Bi1 shares faces with 3 Bi, edges with 4 Bi, and corners with 3 Bi and 4 Ru. Through its 9 O, Bi2 shares faces with 3 Bi and 2 Ru, edges with 4 Bi, and corners with 3 Bi and 2 Ru. Through its 6 O, Ru shares faces with 2 Bi, an edge with 1 Ru, and corners with 6 Bi and 2 Ru (Ru–O–Ru 177°).", "Spin–orbit coupling changes the gap by at most a third, and on average narrows the direct gaps by under a third of the least one, so the bands are taken not to be inverted by it. Its band edges weren't searched for again with spin–orbit coupling, so its gap with that may be too wide.", "Without a U, the gap in r²SCAN of a compound with moments on an open d shell can be several times too narrow."]}, "run_times": {"relaxation_and_ground_state": ["The learned potential PET-MAD, first guess at the structure, which DFT may not use (18 atoms): 10 s on 4 vCPUs (Intel Xeon).", "r²SCAN single point, 3 runs (18 atoms, 36 k-points, spin-polarised): 16 to 19 s each on 4 vCPUs (AMD EPYC), summing to 51 s.", "r²SCAN single point, 33 runs: from 7 s (18 atoms, 144 k-points, light settings) to 41 s (36 atoms, 96 k-points, spin-polarised) on 16 vCPUs (AMD EPYC), summing to 12 min.", "r²SCAN relaxation, 5 runs: from 20 s (18 atoms, 160 k-points, 8 steps) to 48 s (36 atoms, 48 k-points, spin-polarised, 9 steps) on 16 vCPUs (AMD EPYC), summing to 3.2 min.", "r²SCAN single point with band energies, 4 runs (36 atoms, spin-polarised): from 23 s (36 k-points, bands at 15 k-points) to 2.3 min (96 k-points, bands at 177 k-points) on 16 vCPUs (AMD EPYC), summing to 5.0 min.", "r²SCAN+SOC single point with band energies (36 atoms, 36 k-points, bands at 15 k-points): 8.6 min on 16 vCPUs (AMD EPYC).", "Together these used 7.6 vCPU-hours."]}}